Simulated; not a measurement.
{"formula": "Cs4AgAuF", "space_group": "P2_1/m", "property": "electric field gradients and quadrupole couplings", "method": {"name": "r²SCAN", "program": "dft", "known_error": "These runs use's own PAW data, which differ from the ground state's."}, "notes": ["The gradients are for atoms at rest. Vzz is the tensor's principal value of largest size. A coupling is the size of eQVzz/h, for the isotope's tabulated quadrupole moment Q (Stone, IAEA, INDC(NDS)-0833, 2021). A site's number counts its element's sites in the structure's order.", "Spin–orbit coupling is left out, which can move the gradients at and beside Au. In our tests it moved some heavy elements' by next to nothing, and Bi's in Bi₂Se₃ by over half."], "caution": "Some of these results are doubtful; see the notes after them.", "values": {"sites": {"Cs1": {"Vzz_1e21_V_per_m2": -13.5, "asymmetry": 0.29, "isotope": "133Cs", "quadrupole_coupling_size_MHz": 1.12, "highest_NQR_line_MHz": 0.238}, "Cs2": {"Vzz_1e21_V_per_m2": -11.7, "asymmetry": 0.09, "isotope": "133Cs", "quadrupole_coupling_size_MHz": 0.97, "highest_NQR_line_MHz": 0.208}, "Cs3": {"Vzz_1e21_V_per_m2": -3.98, "asymmetry": 0.38, "isotope": "133Cs", "quadrupole_coupling_size_MHz": 0.33, "highest_NQR_line_MHz": 0.07}, "Ag": {"Vzz_1e21_V_per_m2": 1.69, "asymmetry": 0.32}, "Au": {"Vzz_1e21_V_per_m2": -3.8, "asymmetry": 0.68, "Vzz_axis": "along b", "isotope": "197Au", "quadrupole_coupling_size_MHz": 50.2, "highest_NQR_line_MHz": 27.0}, "F": {"Vzz_1e21_V_per_m2": 0.23, "asymmetry": 0.33}}}, "structure": {"cell": {"a": 8.612, "b": 8.229, "c": 10.226, "beta": 107.03}, "sites": [["Cs", "2e", 0.0649, 0.25, 0.4144], ["Cs", "2e", 0.0753, 0.25, 0.8677], ["Cs", "4f", 0.4875, 0.0054, 0.7376], ["Ag", "2e", 0.7417, 0.25, 0.0559], ["Au", "2e", 0.7307, 0.25, 0.5602], ["F", "2e", 0.2575, 0.25, 0.6828]], "relaxed_in": "r²SCAN", "starting_structure": "a calculated one from the Alexandria database"}, "ground_state": {"method": "r²SCAN", "program": "dft", "energy_above_hull_meV_per_atom": 88, "magnetic_order": "none"}, "notes_on_the_results": {"notes": ["At Au, a coarser mesh of k-points changes the gradient by 7%.", "By Löwdin's projections in the DFT code, Au's d orbitals hold 9.83 electrons, and dxy + dx²−y² − (dxz + dyz)/2 − dz² is −0.01, with z along the axis of Vzz. These counts move charge from anions to cations, so they compare only between sites with like neighbours, and to about 0.03 electron. A positive imbalance makes Vzz more positive, but uneven p orbitals, which aren't counted, often outweigh it.", "The gradient at Au is less sure than the known error says. Those of linear gold(I) were 11 to 38% too small, and those of square-planar gold(III) up to 1.9 mm/s off, most of all where the measured one is near zero.", "At Cs1, Cs2, Cs3, Ag and F, a coarser mesh of k-points may change the gradient by up to a quarter, or by 0.04 × 10²¹ V/m² where it is small."]}, "run_times": {"this_property": ["r²SCAN single point with electric field gradients (14 atoms, 280 k-points): 41 s on 16 vCPUs (Intel Xeon).", "r²SCAN single point with electric field gradients on a coarser k-mesh as a check (14 atoms, 126 k-points): 1.8 min on 4 vCPUs (Intel Xeon).", "r²SCAN single point (14 atoms, 126 k-points): 37 s on 16 vCPUs (Intel Xeon).", "Together these used 28 vCPU-minutes."]}}